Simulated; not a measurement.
{"formula": "Ni2PuO6", "space_group": "Pnnm", "property": "magnetic ground state among collinear orders", "method": {"name": "r²SCAN+U (U = 2.4 eV on Ni)", "program": "dft", "known_error": "On oxides and halides with a U in our tests, it told rightly whether a magnet has a net moment or is an antiferromagnet in 158 of 184, missed measured ordered moments by 0.3 μB on average, and gave an order to 10 of 11 that really have none."}, "notes": ["The moments are spins alone, and a site's is that within a sphere whose radius is about 0.4 of its atom's shortest bond.", "A label such as O1 counts that element's sites, in the structure's order.", "The values with spin–orbit coupling rest on a further run, with no atom moved and the spins started along c. All the others leave it out. A small change in an actinide's spin doesn't show that the coupling matters little.", "The polarisation is averaged over about 0.1 eV.", "A partly filled 5f shell has several states in r²SCAN, and a calculation can end in one that is up to 0.1 eV per atom above the lowest, with another gap and another ranking of the magnetic orders.", "The moments on plutonium are the spins alone, without the orbital moment, which opposes the spin and is usually as large or larger. The real moments on plutonium, and their order, may be quite different, or they may vanish."], "caution": "Some of these results are doubtful; see the notes after them.", "structure": {"cell": {"a": 4.537, "b": 5.104, "c": 8.768}, "sites": [["Ni", "4e", 0, 0, 0.1828], ["Pu", "2c", 0, 0.5, 0], ["O", "4g", 0.2143, 0.1718, 0], ["O", "8h", 0.2413, 0.6734, 0.168]], "relaxed_in": "r²SCAN+U (U = 2.4 eV on Ni)", "starting_structure": "a calculated one from the Alexandria database"}, "values": {"magnetic_order": "ferromagnetic", "kind_of_order_is_decided_in_this_method": true, "net_moment_μB_per_formula_unit": 4.0, "magnetisation_T": 0.46, "site_moments_μB": {"Ni": 1.42, "Pu": 1.41, "O1": -0.08, "O2": -0.13}, "spin_polarisation_at_fermi_level_percent": 100, "whole_band_gap_of_the_insulating_spin_eV": 1.79, "with_spin_orbit": {"sizes_of_spin_moments_μB": {"Ni": 1.42, "Pu": 1.26}, "net_spin_moment_μB_per_formula_unit": 3.95}, "without_it_on_the_same_k_points": {"sizes_of_spin_moments_μB": {"Ni": 1.42, "Pu": 1.42}, "net_spin_moment_μB_per_formula_unit": 4.0}, "list_of_orders": [{"order": "parallel spins", "energy_meV_per_magnetic_atom": 0}, {"order": "Ni opposed to Pu (spins opposed in all of the Ni–Pu pairs at 3.01 Å, all at 3.59 Å, none of the Ni–Ni pairs at 3.61 Å and none at 5.56 Å) (0.8 μB on Pu)", "energy_meV_per_magnetic_atom": 14.7}, {"order": "spins opposed in half of the Ni–Pu pairs at 3.01 Å, half at 3.59 Å, none of the Ni–Ni pairs at 3.61 Å and all at 5.56 Å", "energy_meV_per_magnetic_atom": 31}]}, "ground_state": {"method": "r²SCAN+U", "program": "dft", "energy_above_hull_meV_per_atom": 127}, "notes_on_the_results": {"notes": ["By their coarse meshes of k-points, the list's energies can be several meV off.", "This is the lowest state found from 18 collinear starts. The list's distances and energies, per Ni or Pu atom, are from rougher runs with fewer k-points, on the structure relaxed from parallel spins. The list leaves out further states, from +39 up.", "The electrons with a U may settle in several states, and this is the lowest that a search found in this cell.", "It is a half-metal, with its gap in the minority spin. r²SCAN puts the filled 5f levels of plutonium too high and the empty ones too low, which can close a gap, and then makes its magnetic order and spin polarisation unreliable.", "The crystal comes out as a metal with its U, which suits insulators: a U favours moments, and an order of charges or orbitals that would open a gap can be missed."]}}